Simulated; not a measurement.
{"formula": "BaPdPtSb2", "space_group": "I4/mmm", "property": "phonon-limited electrical resistivity", "method": {"name": "Harmonic phonons and their coupling to the electrons by linear response in PBEsol, with spin–orbit coupling, and then the Boltzmann equation, whose result our own script scales to the converged plasma energy", "program": "dft", "known_error": "In our tests on 16 heavy metals it gave 0.6 to 1.3 times the measured resistivities, and typically 0.85 times."}, "notes": ["The mesh of phonons stands for a supercell 14 Å wide. The electrons' smearing of 0.4 eV, with which the phonons were calculated, can hide a weak charge-density wave. For the sums over the Fermi surface, the phonons and their coupling were interpolated onto a much denser mesh.", "The resistivity that is given without an axis is the inverse of the conductivity's mean over directions, the mean free path is a mean too, and the plasma energy a root mean square.", "In our tests on 19 superconductors, which were without spin–orbit coupling, λ in PBEsol missed the value inferred from experiment by a factor of 1.4 on average.", "It's in PBEsol since we don't run r²SCAN's linear response with spin–orbit coupling."], "caution": "Some of these results are doubtful; see the notes after them.", "values": {"resistivity_300K_microohm_cm": 53, "resistivity_by_axis_300K_microohm_cm": {"a": 42, "c": 110}, "resistivity_rise_300K_percent_per_K": 0.35, "resistivity_77K_microohm_cm": 11, "resistivity_of_8nm_wire_along_best_of_three_axes_300K_microohm_cm": 65, "current_weighted_mean_free_path_300K_nm": 7.4, "drude_lifetime_300K_fs": 9.6, "electronic_thermal_conductivity_by_wiedemann_franz_300K_W_per_m_K": 14, "plasma_energy_eV": 3.1, "plasma_energy_by_axis_eV": {"a": 3.5, "c": 1.9}, "root_mean_square_fermi_speed_1e6_m_per_s": 0.47, "states_of_both_spins_at_fermi_level_per_eV_per_atom": 0.39, "electron_phonon_coupling_lambda": 0.5, "transport_electron_phonon_coupling": 0.48, "phonon_energy_below_which_half_of_the_transport_coupling_lies_meV": 9.2, "phonon_energy_below_which_half_of_the_resistivity_at_77K_lies_meV": 8.3}, "structure": {"cell": {"a": 4.718, "c": 21.84}, "sites": [["Ba", "4e", 0, 0, 0.1216], ["Pd", "4c", 0, 0.5, 0], ["Pt", "4e", 0, 0, 0.3081], ["Sb", "4d", 0, 0.5, 0.25], ["Sb", "4e", 0, 0, 0.4314]], "relaxed_in": "r²SCAN+rVV10", "starting_structure": "a calculated one, made by putting other elements into a structure from the Materials Project or the Crystallography Open Database and relaxing it with the learned potential PET-OMat"}, "ground_state": {"method": "r²SCAN+rVV10", "program": "dft", "energy_above_hull_meV_per_atom": 11, "magnetic_order": "none"}, "notes_on_the_results": {"notes": ["The values aren't for the structure given, but for the one to which it relaxes again in PBEsol without dispersion forces or spin–orbit coupling, where its volume is 1.6% smaller.", "The density of states is averaged over much less than 0.1 eV, and a mean over that range differs from it.", "In μΩ cm, the resistivity is 1207 times the transport coupling, λ_tr, over the square of the plasma energy in eV, times 0.98 for how fully 300 K excites the phonons, and times 0.90 for the rest: the current favours the states that scatter least, and the bands change within kT of the Fermi level. The rise with temperature and the value at 77 K are by Ziman's formula, which at 77 K lay 10 to 80% above the full Boltzmann equation in our tests.", "The wire is a square one along a, the best of three directions at right angles, whose walls scatter every electron diffusely. Wires in other directions may differ: in our two tests on cubic metals, they gave up to 7% more in NiAl, and about twice as much in ReO₃.", "The mean free path isn't scaled to the converged plasma energy, and its convergence with the mesh for the Fermi surface wasn't checked. With an eighth of the points on the mesh for the Fermi surface, the resistivity comes out within 1%, and the wire's differs by under 1%. The full mesh's density of states is within 3% of the converged one. The phonons' own mesh wasn't refined. The phonons were calculated directly at none of the wavevectors that would double the primitive cell, so an instability there could be missed."]}, "run_times": {"this_property": ["PBEsol single point, 2 runs (10 atoms): 7 s (75 k-points) and 18 s (512 k-points) on 4 vCPUs (Intel Xeon).", "PBEsol relaxation (10 atoms, 243 k-points, 5 steps): 23 s on 4 vCPUs (Intel Xeon).", "PBEsol+SOC DFPT electron–phonon coupling with its ground state, Boltzmann resistivity and Eliashberg equations (10 atoms, 72 k-points, 9-point q-mesh, 1,944-point fine k- and q-mesh): 67 min on 60 vCPUs (Intel Xeon).", "Together these used 67 vCPU-hours."]}}